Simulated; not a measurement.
{"formula": "YFeF6", "space_group": "R-3", "property": "orbital make-up of the electronic states", "method": {"name": "r²SCAN+U (U = 2.5 eV on Fe), with Löwdin's projections of the states", "program": "our DFT code", "known_error": "In our tests on eleven compounds of Cr to Ni, VASP's U, which acts on other orbitals than our DFT code's, gave the d states 1 to 9 points more of the valence edge, in one made the lowest empty state another band's, and moved the d states' centre up by up to 0.4 eV and the anion's p down by up to 0.6 in the five where those were compared, while another choice of orbitals often changes a share by 10 to 60% of itself."}, "notes": ["Our DFT code projects the states on free atoms' orbitals, made orthogonal by Löwdin's method, and our own script averages over energy, so counts and shares are approximate.", "A shell's centre is the mean energy of the middle 80% of its filled states, over all its element's atoms, and its marks are the means around their 10% and 90% points. Its count includes its share of the bonds, so a formally empty shell has one too.", "What a shell has below the lowest energy that is counted, as in the 2s bands of N, O and F, is left out, so its count can be short.", "Energies are from the valence-band top, and states are counted down to −12 eV. A shell may have gaps between its marks, so its centre is a mean and needn't be a level. Weight in a distant band can pull a mark far out, and the centre too.", "The U lowers the filled states of the shell that it acts on and raises the empty ones, so these figures depend on its size.", "The shares of the highest filled and the lowest empty state are means over any states that are degenerate with them. Those within 0.3 eV can differ, since a flatter band nearby can outweigh that state.", "The rest of the states lies in shells that aren't named, such as most elements' outer s, or in no orbital, as between the atoms. Most metals' empty p shells aren't projected on, so their neighbours' counts and shares take in part of that weight.", "The d shell of Y is wide enough to take in part of the neighbours' states, so its weight in the filled states can be too high.", "The remaining notes are on the crystal's structure and ground state.", "In our tests on five chlorides and bromides, the gap in r²SCAN with a U was up to 1.5 eV too narrow. We have tested no fluoride, whose gap may be several eV too narrow.", "r²SCAN+U can choose the wrong magnetic order, or give one to a crystal that really has none."], "values": {"filled_shells": {"Y 4d": {"electrons_per_atom": 0.9, "centre_eV": -2.28, "lower_mark_eV": -3.9, "upper_mark_eV": -1.1}, "Fe 3d": {"electrons_per_atom": 5.5, "centre_eV": -4.73, "lower_mark_eV": -5.9, "upper_mark_eV": -0.8}, "F 2p": {"electrons_per_atom": 5.6, "centre_eV": -1.74, "lower_mark_eV": -3.5, "upper_mark_eV": -0.7}}, "shares_within_0.3_eV_of_the_valence_band_top_percent": {"F 2p": 69, "Fe 3d": 26, "Y 4d": 2, "the rest": 3}, "shares_within_0.3_eV_of_the_conduction_band_bottom_percent": {"Fe 3d": 92, "F 2p": 7, "Y 4d": 1}, "shares_of_the_highest_filled_state_percent": {"F 2p": 71, "Fe 3d": 26, "the rest": 3}, "shares_of_the_lowest_empty_state_percent": {"Fe 3d": 92, "F 2p": 6, "Y 4d": 1}}, "structure": {"cell": {"a": 5.543, "c": 14.29}, "sites": [["Y", "3a", 0, 0, 0], ["Fe", "3b", 0, 0, 0.5], ["F", "18f", 0.0215, 0.4204, 0.2452]], "relaxed_in": "r²SCAN+U (U = 2.5 eV on Fe)", "starting_structure": "a calculated one, made by putting other elements into a structure from the Materials Project or the Crystallography Open Database and relaxing it with the learned potential PET-OMat"}, "ground_state": {"method": "r²SCAN+U", "program": "our DFT code", "energy_above_hull_meV_per_atom": 57, "magnetic_order": "antiferromagnetic"}, "run_times": {"this_property": ["Our DFT code, r²SCAN+U single point with density of states (16 atoms, 6×6×6 k-mesh, 12×12×12 k-mesh for the density of states, spin-polarised): 67 s on 16 vCPUs (AMD EPYC)."]}}